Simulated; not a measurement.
{"material": "amorphous Ho₀.₇Al₀.₃O₁.₅ on GaN", "family": "amorphous insulators on GaN and silicon carbide", "design": {"channel": "GaN", "host": "Ho", "guest": "Al", "share": 0.3, "nitrogen": 0}, "what": "one periodic stack of amorphous Ho₀.₇Al₀.₃O₁.₅ and GaN(0001), with two interfaces", "formula": "Al13Ga120Ho31H18N120O75", "method": "Quenched from the melt with the learned potential PET-MAD, and partly relaxed in r²SCAN (our DFT code) with the channel's inner planes held. The barriers use this stack's line-up, HSE06 edges for the channel, and dielectric-dependent PBE0 edges for the vibrating glass. The channel is two mirrored halves, whose backs are capped with hydrogen and face each other across a gap.", "check_against_measurements": {"summary": "Barriers for holes were compared with 18 photoemission values from three groups, mostly of simple oxides on GaN. A change of insulator within one group's values was 0.63 eV off, against 1.03 eV for predicting no change, but among the metal oxides alone it was hardly better than predicting no change. Barriers for electrons failed the same check (1.6 eV off, no better than no change), and oxynitrides, the interface's own dipole and the other properties are unchecked.", "properties": {"barrier for holes": {"bar": "missed, with an error in a change of 0.63 eV, where 0.5 was allowed and predicting no change gives 1.03", "least_change_taken_as_resolved": "0.65 eV"}}, "failed": {"barrier for electrons": "an error in a change of 1.63 eV, against a bar of 0.50 and 1.60 for predicting no change"}}, "known_limit": "Against 12 measured cases on GaN and SiC, ten of this method's conduction edges were within about 0.8 eV, as often high as low. MgO's was about 3 eV too low, and that of an oxide of Al and Ti 1.5 eV too high. So a change in the barrier for electrons between insulators was no better than predicting none. Where our DFT code holds a lanthanide's 4f shell in the core, it uses pslibrary's PAW files with an added f projector. That projector was set by agreement with VASP, so a repeat in VASP isn't wholly independent.", "caveats": ["The learned potential treated Ho as Y. DFT has Ho with its 4f shell in the core, so the edges leave out any 4f levels.", "By our own rule, a cell is partly crystallised if its cations' strongest Bragg peak is over half a perfect crystal's. Glassy ones have 0.15 to 0.4 of it, and some lie between.", "The hybrid's gaps of these glasses can miss those of real films by about 2 eV either way. Silica's is 9.9 eV against a measured 8.9 (Afanas'ev and Stesmans, 2000), and MgO's barriers on GaN are 2.3 eV for holes and 0.1 for electrons, against a measured 1.2 and 2.8 (Supardan and colleagues, 2019)."], "quench_ps": 13.8, "partly_crystallised": false, "strongest_bragg_peak_of_the_cations": 0.234, "barriers_ev": {"electrons": 1.798, "holes": 1.113}, "r2scan_gap_at_one_k_point_ev": 2.361, "largest_force_left_ev_angstrom": 0.101, "structure_from_learned_potential": {"lattice_angstrom": [[9.567, 5.524, 0.0], [-9.567, 5.524, 0.0], [0.0, 0.0, 45.647]], "sites_fractional": [["Ga", 0.9964, 0.496, 0.6144], ["Ga", 0.1648, 0.8285, 0.6099], ["Ga", 0.9952, 0.9968, 0.6105], ["Ga", 0.1628, 0.3262, 0.6142], ["Ga", 0.3327, 0.6638, 0.6156], ["Ga", 0.3274, 0.1615, 0.6167], ["Ga", 0.5014, 0.5005, 0.6178], ["Ga", 0.663, 0.8282, 0.6157], ["Ga", 0.4989, 0.9963, 0.6163], ["Ga", 0.6615, 0.332, 0.6151], ["Ga", 0.8298, 0.6635, 0.6101], ["Ga", 0.83, 0.1632, 0.6163], ["N", 0.1654, 0.6594, 0.5998], ["N", 0.3351, 0.9994, 0.601], ["N", 0.1653, 0.1631, 0.5997], ["N", 0.3334, 0.4962, 0.6024], ["N", 0.4969, 0.8304, 0.601], ["N", 0.4949, 0.3315, 0.6022], ["N", 0.662, 0.6641, 0.6001], ["N", 0.8266, 0.9974, 0.6005], ["N", 0.6636, 0.1658, 0.6021], ["N", 0.8293, 0.4947, 0.6], ["N", 0.997, 0.8297, 0.5978], ["N", 0.9958, 0.3274, 0.6008], ["Ga", 0.1669, 0.6647, 0.5573], ["Ga", 0.3351, 0.0015, 0.558], ["Ga", 0.1676, 0.1669, 0.5574], ["Ga", 0.3341, 0.4998, 0.5587], ["Ga", 0.4994, 0.8331, 0.5583], ["Ga", 0.4992, 0.3336, 0.5588], ["Ga", 0.6647, 0.6664, 0.5575], ["Ga", 0.8314, 0.9998, 0.5577], ["Ga", 0.6663, 0.1665, 0.5586], ["Ga", 0.8329, 0.4984, 0.5573], ["Ga", 0.9996, 0.833, 0.556], ["Ga", 0.9992, 0.3319, 0.558], ["N", 0.0, 0.5, 0.5437], ["N", 0.1667, 0.8333, 0.5437], ["N", 0.0, 0.0, 0.5437], ["N", 0.1667, 0.3333, 0.5437], ["N", 0.3333, 0.6667, 0.5437], ["N", 0.3333, 0.1667, 0.5437], ["N", 0.5, 0.5, 0.5437], ["N", 0.6667, 0.8333, 0.5437], ["N", 0.5, 0.0, 0.5437], ["N", 0.6667, 0.3333, 0.5437], ["N", 0.8333, 0.6667, 0.5437], ["N", 0.8333, 0.1667, 0.5437], ["Ga", 0.0, 0.5, 0.5009], ["Ga", 0.1667, 0.8333, 0.5009], ["Ga", 0.0, 0.0, 0.5009], ["Ga", 0.1667, 0.3333, 0.5009], ["Ga", 0.3333, 0.6667, 0.5009], ["Ga", 0.3333, 0.1667, 0.5009], ["Ga", 0.5, 0.5, 0.5009], ["Ga", 0.6667, 0.8333, 0.5009], ["Ga", 0.5, 0.0, 0.5009], ["Ga", 0.6667, 0.3333, 0.5009], ["Ga", 0.8333, 0.6667, 0.5009], ["Ga", 0.8333, 0.1667, 0.5009], ["N", 0.1667, 0.6667, 0.4868], ["N", 0.3333, 1.0, 0.4868], ["N", 0.1667, 0.1667, 0.4868], ["N", 0.3333, 0.5, 0.4868], ["N", 0.5, 0.8333, 0.4868], ["N", 0.5, 0.3333, 0.4868], ["N", 0.6667, 0.6667, 0.4868], ["N", 0.8333, 1.0, 0.4868], ["N", 0.6667, 0.1667, 0.4868], ["N", 0.8333, 0.5, 0.4868], ["N", 0.0, 0.8333, 0.4868], ["N", 1.0, 0.3333, 0.4868], ["Ga", 0.1667, 0.6667, 0.444], ["Ga", 0.3333, 1.0, 0.444], ["Ga", 0.1667, 0.1667, 0.444], ["Ga", 0.3333, 0.5, 0.444], ["Ga", 0.5, 0.8333, 0.444], ["Ga", 0.5, 0.3333, 0.444], ["Ga", 0.6667, 0.6667, 0.444], ["Ga", 0.8333, 1.0, 0.444], ["Ga", 0.6667, 0.1667, 0.444], ["Ga", 0.8333, 0.5, 0.444], ["Ga", 0.0, 0.8333, 0.444], ["Ga", 1.0, 0.3333, 0.444], ["N", 0.0, 0.5, 0.4299], ["N", 0.1667, 0.8333, 0.4299], ["N", 0.0, 0.0, 0.4299], ["N", 0.1667, 0.3333, 0.4299], ["N", 0.3333, 0.6667, 0.4299], ["N", 0.3333, 0.1667, 0.4299], ["N", 0.5, 0.5, 0.4299], ["N", 0.6667, 0.8333, 0.4299], ["N", 0.5, 0.0, 0.4299], ["N", 0.6667, 0.3333, 0.4299], ["N", 0.8333, 0.6667, 0.4299], ["N", 0.8333, 0.1667, 0.4299], ["Ga", 0.0, 0.5, 0.3871], ["Ga", 0.1667, 0.8333, 0.3871], ["Ga", 0.0, 0.0, 0.3871], ["Ga", 0.1667, 0.3333, 0.3871], ["Ga", 0.3333, 0.6667, 0.3871], ["Ga", 0.3333, 0.1667, 0.3871], ["Ga", 0.5, 0.5, 0.3871], ["Ga", 0.6667, 0.8333, 0.3871], ["Ga", 0.5, 0.0, 0.3871], ["Ga", 0.6667, 0.3333, 0.3871], ["Ga", 0.8333, 0.6667, 0.3871], ["Ga", 0.8333, 0.1667, 0.3871], ["N", 0.1667, 0.6667, 0.3731], ["N", 0.3333, 1.0, 0.3731], ["N", 0.1667, 0.1667, 0.3731], ["N", 0.3333, 0.5, 0.3731], ["N", 0.5, 0.8333, 0.3731], ["N", 0.5, 0.3333, 0.3731], ["N", 0.6667, 0.6667, 0.3731], ["N", 0.8333, 1.0, 0.3731], ["N", 0.6667, 0.1667, 0.3731], ["N", 0.8333, 0.5, 0.3731], ["N", 0.0, 0.8333, 0.3731], ["N", 1.0, 0.3333, 0.3731], ["H", 0.3333, 1.0, 0.3507], ["H", 0.1667, 0.1667, 0.3507], ["H", 0.3333, 0.5, 0.3507], ["H", 0.5, 0.8333, 0.3507], ["H", 0.6667, 0.6667, 0.3507], ["H", 0.6667, 0.1667, 0.3507], ["H", 0.8333, 0.5, 0.3507], ["H", 0.0, 0.8333, 0.3507], ["H", 1.0, 0.3333, 0.3507], ["Ga", 0.0036, 0.5097, 0.0019], ["Ga", 0.1753, 0.8411, 0.9984], ["Ga", 0.0046, 0.0069, 0.0079], ["Ga", 0.1753, 0.3495, 0.9977], ["Ga", 0.3345, 0.6762, 0.0019], ["Ga", 0.3391, 0.1742, 0.9971], ["Ga", 0.5023, 0.5096, 0.9992], ["Ga", 0.6697, 0.8404, 0.9983], ["Ga", 0.5117, 0.0126, 0.0011], ["Ga", 0.6661, 0.3385, 0.001], ["Ga", 0.8369, 0.6755, 0.0004], ["Ga", 0.8486, 0.182, 0.9987], ["N", 0.1688, 0.6766, 0.0155], ["N", 0.3399, 0.01, 0.0132], ["N", 0.1727, 0.1758, 0.0123], ["N", 0.3392, 0.5103, 0.0145], ["N", 0.507, 0.8428, 0.0142], ["N", 0.4986, 0.3396, 0.0138], ["N", 0.6697, 0.6752, 0.0135], ["N", 0.8363, 0.0066, 0.0137], ["N", 0.6802, 0.1792, 0.0145], ["N", 0.8325, 0.5069, 0.0146], ["N", 0.0073, 0.8403, 0.0141], ["N", 0.0096, 0.3448, 0.0144], ["Ga", 0.1671, 0.668, 0.0574], ["Ga", 0.334, 0.0013, 0.0562], ["Ga", 0.1705, 0.1706, 0.0569], ["Ga", 0.3342, 0.5012, 0.0567], ["Ga", 0.501, 0.8344, 0.0568], ["Ga", 0.4996, 0.3341, 0.0565], ["Ga", 0.6665, 0.6674, 0.0564], ["Ga", 0.8312, 0.0004, 0.0573], ["Ga", 0.6689, 0.1686, 0.0569], ["Ga", 0.833, 0.5004, 0.057], ["Ga", 0.0013, 0.8321, 0.0575], ["Ga", 0.0014, 0.3346, 0.0567], ["N", 0.0, 0.5, 0.0709], ["N", 0.1667, 0.8333, 0.0709], ["N", 0.0, 0.0, 0.0709], ["N", 0.1667, 0.3333, 0.0709], ["N", 0.3333, 0.6667, 0.0709], ["N", 0.3333, 0.1667, 0.0709], ["N", 0.5, 0.5, 0.0709], ["N", 0.6667, 0.8333, 0.0709], ["N", 0.5, 0.0, 0.0709], ["N", 0.6667, 0.3333, 0.0709], ["N", 0.8333, 0.6667, 0.0709], ["N", 0.8333, 0.1667, 0.0709], ["Ga", 0.0, 0.5, 0.1138], ["Ga", 0.1667, 0.8333, 0.1138], ["Ga", 0.0, 0.0, 0.1138], ["Ga", 0.1667, 0.3333, 0.1138], ["Ga", 0.3333, 0.6667, 0.1138], ["Ga", 0.3333, 0.1667, 0.1138], ["Ga", 0.5, 0.5, 0.1138], ["Ga", 0.6667, 0.8333, 0.1138], ["Ga", 0.5, 0.0, 0.1138], ["Ga", 0.6667, 0.3333, 0.1138], ["Ga", 0.8333, 0.6667, 0.1138], ["Ga", 0.8333, 0.1667, 0.1138], ["N", 0.1667, 0.6667, 0.1278], ["N", 0.3333, 1.0, 0.1278], ["N", 0.1667, 0.1667, 0.1278], ["N", 0.3333, 0.5, 0.1278], ["N", 0.5, 0.8333, 0.1278], ["N", 0.5, 0.3333, 0.1278], ["N", 0.6667, 0.6667, 0.1278], ["N", 0.8333, 1.0, 0.1278], ["N", 0.6667, 0.1667, 0.1278], ["N", 0.8333, 0.5, 0.1278], ["N", 0.0, 0.8333, 0.1278], ["N", 1.0, 0.3333, 0.1278], ["Ga", 0.1667, 0.6667, 0.1707], ["Ga", 0.3333, 1.0, 0.1707], ["Ga", 0.1667, 0.1667, 0.1707], ["Ga", 0.3333, 0.5, 0.1707], ["Ga", 0.5, 0.8333, 0.1707], ["Ga", 0.5, 0.3333, 0.1707], ["Ga", 0.6667, 0.6667, 0.1707], ["Ga", 0.8333, 1.0, 0.1707], ["Ga", 0.6667, 0.1667, 0.1707], ["Ga", 0.8333, 0.5, 0.1707], ["Ga", 0.0, 0.8333, 0.1707], ["Ga", 1.0, 0.3333, 0.1707], ["N", 0.0, 0.5, 0.1847], ["N", 0.1667, 0.8333, 0.1847], ["N", 0.0, 0.0, 0.1847], ["N", 0.1667, 0.3333, 0.1847], ["N", 0.3333, 0.6667, 0.1847], ["N", 0.3333, 0.1667, 0.1847], ["N", 0.5, 0.5, 0.1847], ["N", 0.6667, 0.8333, 0.1847], ["N", 0.5, 0.0, 0.1847], ["N", 0.6667, 0.3333, 0.1847], ["N", 0.8333, 0.6667, 0.1847], ["N", 0.8333, 0.1667, 0.1847], ["Ga", 0.0, 0.5, 0.2276], ["Ga", 0.1667, 0.8333, 0.2276], ["Ga", 0.0, 0.0, 0.2276], ["Ga", 0.1667, 0.3333, 0.2276], ["Ga", 0.3333, 0.6667, 0.2276], ["Ga", 0.3333, 0.1667, 0.2276], ["Ga", 0.5, 0.5, 0.2276], ["Ga", 0.6667, 0.8333, 0.2276], ["Ga", 0.5, 0.0, 0.2276], ["Ga", 0.6667, 0.3333, 0.2276], ["Ga", 0.8333, 0.6667, 0.2276], ["Ga", 0.8333, 0.1667, 0.2276], ["N", 0.1667, 0.6667, 0.2416], ["N", 0.3333, 1.0, 0.2416], ["N", 0.1667, 0.1667, 0.2416], ["N", 0.3333, 0.5, 0.2416], ["N", 0.5, 0.8333, 0.2416], ["N", 0.5, 0.3333, 0.2416], ["N", 0.6667, 0.6667, 0.2416], ["N", 0.8333, 1.0, 0.2416], ["N", 0.6667, 0.1667, 0.2416], ["N", 0.8333, 0.5, 0.2416], ["N", 0.0, 0.8333, 0.2416], ["N", 1.0, 0.3333, 0.2416], ["H", 0.3333, 1.0, 0.264], ["H", 0.1667, 0.1667, 0.264], ["H", 0.3333, 0.5, 0.264], ["H", 0.5, 0.8333, 0.264], ["H", 0.6667, 0.6667, 0.264], ["H", 0.6667, 0.1667, 0.264], ["H", 0.8333, 0.5, 0.264], ["H", 0.0, 0.8333, 0.264], ["H", 1.0, 0.3333, 0.264], ["Al", 0.6399, 0.5703, 0.8882], ["O", 0.1153, 0.3078, 0.7647], ["Ho", 0.1331, 0.4021, 0.8083], ["Ho", 0.5023, 0.9459, 0.7395], ["O", 0.9685, 0.5097, 0.9065], ["O", 0.9824, 0.4709, 0.6541], ["Al", 0.7168, 0.2435, 0.7508], ["Al", 0.8911, 0.3559, 0.885], ["Ho", 0.1129, 0.128, 0.6815], ["O", 0.7156, 0.9471, 0.8449], ["O", 0.4983, 0.8957, 0.9136], ["O", 0.573, 0.1237, 0.7725], ["O", 0.3252, 0.658, 0.6568], ["O", 0.1242, 0.2091, 0.8311], ["Ho", 0.5009, 0.6618, 0.6944], ["O", 0.7297, 0.2014, 0.8947], ["Ho", 0.5937, 0.2756, 0.8646], ["O", 0.3638, 0.9933, 0.7118], ["O", 0.2956, 0.4805, 0.7132], ["O", 0.6736, 0.8481, 0.9571], ["O", 0.1358, 0.8103, 0.6494], ["O", 0.6592, 0.3556, 0.6571], ["O", 0.1453, 0.3046, 0.6544], ["O", 0.3605, 0.1906, 0.9551], ["O", 0.2398, 0.9763, 0.826], ["O", 0.9472, 0.6928, 0.8222], ["Ho", 0.6786, 0.5246, 0.75], ["O", 0.6052, 0.6803, 0.7387], ["Ho", 0.928, 0.1027, 0.8623], ["O", 0.3478, 0.5678, 0.7765], ["O", 0.9839, 0.9671, 0.6501], ["Ho", 0.8172, 0.8196, 0.9264], ["O", 0.8664, 0.9429, 0.7921], ["Ho", 0.2056, 0.0107, 0.8721], ["O", 0.2611, 0.1633, 0.7156], ["Ho", 0.461, 0.6777, 0.932], ["Ho", 0.376, 0.0046, 0.9334], ["O", 0.6489, 0.2049, 0.715], ["Al", 0.5477, 0.4586, 0.8172], ["O", 0.4196, 0.0815, 0.887], ["Ho", 0.1964, 0.7585, 0.8111], ["O", 0.6428, 0.3673, 0.8171], ["O", 0.8894, 0.0298, 0.9101], ["Al", 0.6599, 0.9789, 0.6714], ["O", 0.3231, 0.6897, 0.9625], ["Al", 0.2664, 0.3089, 0.856], ["O", 0.5659, 0.4065, 0.907], ["O", 0.7975, 0.5448, 0.7023], ["O", 0.2925, 0.474, 0.8475], ["Al", 0.9919, 0.8213, 0.6613], ["O", 0.283, 0.6103, 0.9009], ["O", 0.5444, 0.5293, 0.6587], ["Al", 0.9543, 0.6877, 0.7158], ["Al", 0.4992, 0.3583, 0.9442], ["Al", 0.2617, 0.6033, 0.8628], ["O", 0.9015, 0.7455, 0.747], ["Ho", 0.7988, 0.9017, 0.7442], ["O", 0.3592, 0.7666, 0.8437], ["Ho", 0.1581, 0.6643, 0.9322], ["O", 0.994, 0.5302, 0.9629], ["O", 0.1488, 0.8214, 0.8967], ["O", 0.644, 0.3526, 0.9608], ["O", 0.5649, 0.1011, 0.8334], ["O", 0.4724, 0.3754, 0.7813], ["Al", 0.9781, 0.2284, 0.7395], ["Ho", 0.1544, 0.4714, 0.6791], ["Ho", 0.3209, 0.3393, 0.7463], ["O", 0.0144, 0.3038, 0.885], ["O", 0.5209, 0.4034, 0.7176], ["Ho", 0.8696, 0.4571, 0.8105], ["O", 0.818, 0.6486, 0.8998], ["Ho", 0.8189, 0.3257, 0.6835], ["O", 0.1013, 0.6664, 0.7117], ["O", 0.5933, 0.8649, 0.7745], ["O", 0.8884, 0.1851, 0.9595], ["Ho", 0.0818, 0.0277, 0.806], ["O", 0.6221, 0.7078, 0.901], ["O", 0.7976, 0.1418, 0.6575], ["O", 0.2, 0.203, 0.8879], ["O", 0.2003, 0.367, 0.9588], ["O", 0.836, 0.6692, 0.6513], ["O", 0.0314, 0.858, 0.6982], ["Ho", 0.2066, 0.6011, 0.7458], ["O", 0.2767, 0.8353, 0.7658], ["Ho", 0.9769, 0.6556, 0.8694], ["O", 0.848, 0.6986, 0.9604], ["Ho", 0.8202, 0.5127, 0.938], ["O", 0.9882, 0.3521, 0.7135], ["Ho", 0.7154, 0.066, 0.8035], ["O", 0.2426, 0.105, 0.7734], ["O", 0.8211, 0.4255, 0.8598], ["Ho", 0.4391, 0.1646, 0.8011], ["Ho", 0.187, 0.9546, 0.7384], ["O", 0.6304, 0.5645, 0.8504], ["O", 0.3808, 0.7494, 0.7152], ["O", 0.6238, 0.6295, 0.7965], ["O", 0.9003, 0.2642, 0.8189], ["Al", 0.6958, 0.5246, 0.6702], ["Ho", 0.0751, 0.2414, 0.9255], ["O", 0.4101, 0.3003, 0.8409], ["Ho", 0.519, 0.9411, 0.8666], ["O", 0.6458, 0.8272, 0.6558], ["Ho", 0.2934, 0.8243, 0.6801], ["O", 0.1019, 0.5695, 0.8457], ["O", 0.1932, 0.8566, 0.9584], ["O", 0.5459, 0.0524, 0.9621], ["O", 0.5033, 0.5097, 0.958], ["O", 0.3094, 0.1514, 0.6564], ["O", 0.8125, 0.1539, 0.7568], ["O", 0.7889, 0.4129, 0.7631], ["O", 0.5052, 0.9842, 0.6578], ["O", 0.9768, 0.0839, 0.7226], ["Al", 0.5256, 0.682, 0.7738], ["O", 0.6582, 0.9319, 0.7085], ["Ho", 0.459, 0.2099, 0.693], ["Ho", 0.7053, 0.0561, 0.933], ["Ho", 0.778, 0.7802, 0.8288], ["O", 0.0825, 0.5528, 0.7867], ["O", 0.9785, 0.9324, 0.853]]}, "structure_after_r2scan": {"lattice_angstrom": [[9.567, 5.524, 0.0], [-9.567, 5.524, 0.0], [0.0, 0.0, 45.647]], "sites_fractional": [["Ga", 0.996, 0.4941, 0.6154], ["Ga", 0.1621, 0.8268, 0.6115], ["Ga", 0.9935, 0.9938, 0.611], ["Ga", 0.1592, 0.3206, 0.6142], ["Ga", 0.3312, 0.6608, 0.6159], ["Ga", 0.326, 0.1597, 0.617], ["Ga", 0.4995, 0.4981, 0.6184], ["Ga", 0.6612, 0.8263, 0.6159], ["Ga", 0.4956, 0.9926, 0.6166], ["Ga", 0.6598, 0.3289, 0.6152], ["Ga", 0.8279, 0.6608, 0.6101], ["Ga", 0.8271, 0.1605, 0.6171], ["N", 0.1642, 0.6588, 0.6006], ["N", 0.3321, 0.9962, 0.6014], ["N", 0.1634, 0.1594, 0.5996], ["N", 0.3306, 0.4925, 0.6028], ["N", 0.4948, 0.8275, 0.601], ["N", 0.4939, 0.3299, 0.6023], ["N", 0.66, 0.6617, 0.6003], ["N", 0.8256, 0.996, 0.6008], ["N", 0.6611, 0.1624, 0.6022], ["N", 0.8288, 0.4922, 0.6003], ["N", 0.9957, 0.827, 0.5981], ["N", 0.9935, 0.3251, 0.6012], ["Ga", 0.1667, 0.6649, 0.5579], ["Ga", 0.3345, 0.0007, 0.5583], ["Ga", 0.1674, 0.1664, 0.5574], ["Ga", 0.3338, 0.4993, 0.5589], ["Ga", 0.4991, 0.8328, 0.5584], ["Ga", 0.4989, 0.3334, 0.5589], ["Ga", 0.6644, 0.6662, 0.5577], ["Ga", 0.8313, 0.9999, 0.558], ["Ga", 0.666, 0.166, 0.5587], ["Ga", 0.833, 0.4981, 0.5576], ["Ga", 0.9998, 0.8329, 0.5562], ["Ga", 0.9986, 0.3317, 0.5583], ["N", 0.0, 0.5, 0.5437], ["N", 0.1667, 0.8333, 0.5437], ["N", 0.0, 0.0, 0.5437], ["N", 0.1667, 0.3333, 0.5437], ["N", 0.3333, 0.6667, 0.5437], ["N", 0.3333, 0.1667, 0.5437], ["N", 0.5, 0.5, 0.5437], ["N", 0.6667, 0.8333, 0.5437], ["N", 0.5, 0.0, 0.5437], ["N", 0.6667, 0.3333, 0.5437], ["N", 0.8333, 0.6667, 0.5437], ["N", 0.8333, 0.1667, 0.5437], ["Ga", 0.0, 0.5, 0.5009], ["Ga", 0.1667, 0.8333, 0.5009], ["Ga", 0.0, 0.0, 0.5009], ["Ga", 0.1667, 0.3333, 0.5009], ["Ga", 0.3333, 0.6667, 0.5009], ["Ga", 0.3333, 0.1667, 0.5009], ["Ga", 0.5, 0.5, 0.5009], ["Ga", 0.6667, 0.8333, 0.5009], ["Ga", 0.5, 0.0, 0.5009], ["Ga", 0.6667, 0.3333, 0.5009], ["Ga", 0.8333, 0.6667, 0.5009], ["Ga", 0.8333, 0.1667, 0.5009], ["N", 0.1667, 0.6667, 0.4868], ["N", 0.3333, 1.0, 0.4868], ["N", 0.1667, 0.1667, 0.4868], ["N", 0.3333, 0.5, 0.4868], ["N", 0.5, 0.8333, 0.4868], ["N", 0.5, 0.3333, 0.4868], ["N", 0.6667, 0.6667, 0.4868], ["N", 0.8333, 1.0, 0.4868], ["N", 0.6667, 0.1667, 0.4868], ["N", 0.8333, 0.5, 0.4868], ["N", 0.0, 0.8333, 0.4868], ["N", 1.0, 0.3333, 0.4868], ["Ga", 0.1667, 0.6667, 0.444], ["Ga", 0.3333, 1.0, 0.444], ["Ga", 0.1667, 0.1667, 0.444], ["Ga", 0.3333, 0.5, 0.444], ["Ga", 0.5, 0.8333, 0.444], ["Ga", 0.5, 0.3333, 0.444], ["Ga", 0.6667, 0.6667, 0.444], ["Ga", 0.8333, 1.0, 0.444], ["Ga", 0.6667, 0.1667, 0.444], ["Ga", 0.8333, 0.5, 0.444], ["Ga", 0.0, 0.8333, 0.444], ["Ga", 1.0, 0.3333, 0.444], ["N", 0.0, 0.5, 0.4299], ["N", 0.1667, 0.8333, 0.4299], ["N", 0.0, 0.0, 0.4299], ["N", 0.1667, 0.3333, 0.4299], ["N", 0.3333, 0.6667, 0.4299], ["N", 0.3333, 0.1667, 0.4299], ["N", 0.5, 0.5, 0.4299], ["N", 0.6667, 0.8333, 0.4299], ["N", 0.5, 0.0, 0.4299], ["N", 0.6667, 0.3333, 0.4299], ["N", 0.8333, 0.6667, 0.4299], ["N", 0.8333, 0.1667, 0.4299], ["Ga", 0.0, 0.5, 0.3871], ["Ga", 0.1667, 0.8333, 0.3871], ["Ga", 0.0, 0.0, 0.3871], ["Ga", 0.1667, 0.3333, 0.3871], ["Ga", 0.3333, 0.6667, 0.3871], ["Ga", 0.3333, 0.1667, 0.3871], ["Ga", 0.5, 0.5, 0.3871], ["Ga", 0.6667, 0.8333, 0.3871], ["Ga", 0.5, 0.0, 0.3871], ["Ga", 0.6667, 0.3333, 0.3871], ["Ga", 0.8333, 0.6667, 0.3871], ["Ga", 0.8333, 0.1667, 0.3871], ["N", 0.1667, 0.6667, 0.3731], ["N", 0.3333, 1.0, 0.3731], ["N", 0.1667, 0.1667, 0.3731], ["N", 0.3333, 0.5, 0.3731], ["N", 0.5, 0.8333, 0.3731], ["N", 0.5, 0.3333, 0.3731], ["N", 0.6667, 0.6667, 0.3731], ["N", 0.8333, 1.0, 0.3731], ["N", 0.6667, 0.1667, 0.3731], ["N", 0.8333, 0.5, 0.3731], ["N", 0.0, 0.8333, 0.3731], ["N", 1.0, 0.3333, 0.3731], ["H", 0.3333, 1.0, 0.3507], ["H", 0.1667, 0.1667, 0.3507], ["H", 0.3333, 0.5, 0.3507], ["H", 0.5, 0.8333, 0.3507], ["H", 0.6667, 0.6667, 0.3507], ["H", 0.6667, 0.1667, 0.3507], ["H", 0.8333, 0.5, 0.3507], ["H", 0.0, 0.8333, 0.3507], ["H", 1.0, 0.3333, 0.3507], ["Ga", 0.004, 0.5077, 0.0009], ["Ga", 0.1756, 0.8383, 0.9977], ["Ga", 0.0045, 0.005, 0.0074], ["Ga", 0.175, 0.3447, 0.9973], ["Ga", 0.3337, 0.6729, 0.0012], ["Ga", 0.3398, 0.1711, 0.9972], ["Ga", 0.5019, 0.506, 0.9989], ["Ga", 0.6689, 0.8369, 0.9978], ["Ga", 0.512, 0.0102, 0.0007], ["Ga", 0.6676, 0.3372, 0.001], ["Ga", 0.8367, 0.6722, 0.9996], ["Ga", 0.8481, 0.1798, 0.998], ["N", 0.1688, 0.6741, 0.0152], ["N", 0.3403, 0.0071, 0.0131], ["N", 0.1736, 0.1727, 0.0126], ["N", 0.3386, 0.5073, 0.0141], ["N", 0.5063, 0.8398, 0.0138], ["N", 0.4995, 0.3374, 0.0138], ["N", 0.6698, 0.6724, 0.0132], ["N", 0.8357, 0.0044, 0.0133], ["N", 0.6802, 0.1771, 0.0142], ["N", 0.8341, 0.5054, 0.0144], ["N", 0.0071, 0.838, 0.0135], ["N", 0.0096, 0.3425, 0.0139], ["Ga", 0.1669, 0.6676, 0.057], ["Ga", 0.334, 0.001, 0.056], ["Ga", 0.1705, 0.1702, 0.0568], ["Ga", 0.3341, 0.5009, 0.0564], ["Ga", 0.5008, 0.834, 0.0565], ["Ga", 0.4996, 0.334, 0.0564], ["Ga", 0.6664, 0.6671, 0.0561], ["Ga", 0.831, 0.0003, 0.057], ["Ga", 0.669, 0.1685, 0.0567], ["Ga", 0.8333, 0.5004, 0.0568], ["Ga", 0.0012, 0.8317, 0.0571], ["Ga", 0.0015, 0.3346, 0.0563], ["N", 0.0, 0.5, 0.0709], ["N", 0.1667, 0.8333, 0.0709], ["N", 0.0, 0.0, 0.0709], ["N", 0.1667, 0.3333, 0.0709], ["N", 0.3333, 0.6667, 0.0709], ["N", 0.3333, 0.1667, 0.0709], ["N", 0.5, 0.5, 0.0709], ["N", 0.6667, 0.8333, 0.0709], ["N", 0.5, 0.0, 0.0709], ["N", 0.6667, 0.3333, 0.0709], ["N", 0.8333, 0.6667, 0.0709], ["N", 0.8333, 0.1667, 0.0709], ["Ga", 0.0, 0.5, 0.1138], ["Ga", 0.1667, 0.8333, 0.1138], ["Ga", 0.0, 0.0, 0.1138], ["Ga", 0.1667, 0.3333, 0.1138], ["Ga", 0.3333, 0.6667, 0.1138], ["Ga", 0.3333, 0.1667, 0.1138], ["Ga", 0.5, 0.5, 0.1138], ["Ga", 0.6667, 0.8333, 0.1138], ["Ga", 0.5, 0.0, 0.1138], ["Ga", 0.6667, 0.3333, 0.1138], ["Ga", 0.8333, 0.6667, 0.1138], ["Ga", 0.8333, 0.1667, 0.1138], ["N", 0.1667, 0.6667, 0.1278], ["N", 0.3333, 1.0, 0.1278], ["N", 0.1667, 0.1667, 0.1278], ["N", 0.3333, 0.5, 0.1278], ["N", 0.5, 0.8333, 0.1278], ["N", 0.5, 0.3333, 0.1278], ["N", 0.6667, 0.6667, 0.1278], ["N", 0.8333, 1.0, 0.1278], ["N", 0.6667, 0.1667, 0.1278], ["N", 0.8333, 0.5, 0.1278], ["N", 0.0, 0.8333, 0.1278], ["N", 1.0, 0.3333, 0.1278], ["Ga", 0.1667, 0.6667, 0.1707], ["Ga", 0.3333, 1.0, 0.1707], ["Ga", 0.1667, 0.1667, 0.1707], ["Ga", 0.3333, 0.5, 0.1707], ["Ga", 0.5, 0.8333, 0.1707], ["Ga", 0.5, 0.3333, 0.1707], ["Ga", 0.6667, 0.6667, 0.1707], ["Ga", 0.8333, 1.0, 0.1707], ["Ga", 0.6667, 0.1667, 0.1707], ["Ga", 0.8333, 0.5, 0.1707], ["Ga", 0.0, 0.8333, 0.1707], ["Ga", 1.0, 0.3333, 0.1707], ["N", 0.0, 0.5, 0.1847], ["N", 0.1667, 0.8333, 0.1847], ["N", 0.0, 0.0, 0.1847], ["N", 0.1667, 0.3333, 0.1847], ["N", 0.3333, 0.6667, 0.1847], ["N", 0.3333, 0.1667, 0.1847], ["N", 0.5, 0.5, 0.1847], ["N", 0.6667, 0.8333, 0.1847], ["N", 0.5, 0.0, 0.1847], ["N", 0.6667, 0.3333, 0.1847], ["N", 0.8333, 0.6667, 0.1847], ["N", 0.8333, 0.1667, 0.1847], ["Ga", 0.0, 0.5, 0.2276], ["Ga", 0.1667, 0.8333, 0.2276], ["Ga", 0.0, 0.0, 0.2276], ["Ga", 0.1667, 0.3333, 0.2276], ["Ga", 0.3333, 0.6667, 0.2276], ["Ga", 0.3333, 0.1667, 0.2276], ["Ga", 0.5, 0.5, 0.2276], ["Ga", 0.6667, 0.8333, 0.2276], ["Ga", 0.5, 0.0, 0.2276], ["Ga", 0.6667, 0.3333, 0.2276], ["Ga", 0.8333, 0.6667, 0.2276], ["Ga", 0.8333, 0.1667, 0.2276], ["N", 0.1667, 0.6667, 0.2416], ["N", 0.3333, 1.0, 0.2416], ["N", 0.1667, 0.1667, 0.2416], ["N", 0.3333, 0.5, 0.2416], ["N", 0.5, 0.8333, 0.2416], ["N", 0.5, 0.3333, 0.2416], ["N", 0.6667, 0.6667, 0.2416], ["N", 0.8333, 1.0, 0.2416], ["N", 0.6667, 0.1667, 0.2416], ["N", 0.8333, 0.5, 0.2416], ["N", 0.0, 0.8333, 0.2416], ["N", 1.0, 0.3333, 0.2416], ["H", 0.3333, 1.0, 0.264], ["H", 0.1667, 0.1667, 0.264], ["H", 0.3333, 0.5, 0.264], ["H", 0.5, 0.8333, 0.264], ["H", 0.6667, 0.6667, 0.264], ["H", 0.6667, 0.1667, 0.264], ["H", 0.8333, 0.5, 0.264], ["H", 0.0, 0.8333, 0.264], ["H", 1.0, 0.3333, 0.264], ["Al", 0.6369, 0.5572, 0.888], ["O", 0.1208, 0.3307, 0.7635], ["Ho", 0.1118, 0.3893, 0.81], ["Ho", 0.4935, 0.9322, 0.7408], ["O", 0.9672, 0.4992, 0.9048], ["O", 0.9902, 0.472, 0.6552], ["Al", 0.7101, 0.2376, 0.7503], ["Al", 0.8839, 0.3433, 0.8834], ["Ho", 0.1063, 0.1139, 0.6826], ["O", 0.7181, 0.9462, 0.8453], ["O", 0.4939, 0.8826, 0.9139], ["O", 0.5699, 0.1166, 0.772], ["O", 0.3224, 0.6492, 0.6572], ["O", 0.1075, 0.1855, 0.8292], ["Ho", 0.4956, 0.6591, 0.696], ["O", 0.7231, 0.1893, 0.8942], ["Ho", 0.5876, 0.2639, 0.8633], ["O", 0.3649, 0.9816, 0.7112], ["O", 0.2916, 0.4617, 0.7135], ["O", 0.6718, 0.8399, 0.9566], ["O", 0.1315, 0.8081, 0.6515], ["O", 0.6587, 0.351, 0.6569], ["O", 0.1353, 0.287, 0.6543], ["O", 0.3657, 0.1825, 0.9555], ["O", 0.2336, 0.9438, 0.8263], ["O", 0.8994, 0.667, 0.8233], ["Ho", 0.6521, 0.5094, 0.7527], ["O", 0.582, 0.6661, 0.7402], ["Ho", 0.928, 0.0796, 0.8635], ["O", 0.3378, 0.6177, 0.7821], ["O", 0.9815, 0.9608, 0.6503], ["Ho", 0.812, 0.8067, 0.9258], ["O", 0.8622, 0.9256, 0.7927], ["Ho", 0.2081, 0.9946, 0.8714], ["O", 0.2542, 0.137, 0.715], ["Ho", 0.4589, 0.6683, 0.9317], ["Ho", 0.3776, 0.9966, 0.9331], ["O", 0.65, 0.197, 0.7139], ["Al", 0.5267, 0.4382, 0.8178], ["O", 0.4196, 0.0703, 0.8869], ["Ho", 0.2431, 0.7437, 0.8085], ["O", 0.6254, 0.3503, 0.8158], ["O", 0.8861, 0.0188, 0.9111], ["Al", 0.654, 0.9752, 0.6722], ["O", 0.3189, 0.6782, 0.9619], ["Al", 0.2492, 0.2831, 0.8546], ["O", 0.5662, 0.3953, 0.9072], ["O", 0.7887, 0.5354, 0.7022], ["O", 0.2786, 0.4501, 0.8469], ["Al", 0.9832, 0.8132, 0.6628], ["O", 0.2791, 0.5898, 0.9017], ["O", 0.5397, 0.5238, 0.6596], ["Al", 0.9327, 0.6821, 0.7188], ["Al", 0.5009, 0.3513, 0.9443], ["Al", 0.2648, 0.5886, 0.8634], ["O", 0.8616, 0.7282, 0.7481], ["Ho", 0.7941, 0.8934, 0.7457], ["O", 0.3797, 0.7509, 0.8459], ["Ho", 0.1571, 0.6559, 0.9306], ["O", 0.9937, 0.5258, 0.9617], ["O", 0.1496, 0.8081, 0.8961], ["O", 0.6486, 0.3516, 0.9609], ["O", 0.5563, 0.0869, 0.8328], ["O", 0.4464, 0.3597, 0.7823], ["Al", 0.977, 0.2331, 0.7399], ["Ho", 0.159, 0.4563, 0.6784], ["Ho", 0.302, 0.3033, 0.7459], ["O", 0.0054, 0.2883, 0.883], ["O", 0.5055, 0.3748, 0.7208], ["Ho", 0.8556, 0.4552, 0.8086], ["O", 0.8168, 0.6388, 0.8984], ["Ho", 0.8205, 0.3314, 0.6845], ["O", 0.0955, 0.6894, 0.7203], ["O", 0.6025, 0.868, 0.7746], ["O", 0.8832, 0.1803, 0.9586], ["Ho", 0.0716, 0.994, 0.8075], ["O", 0.6198, 0.696, 0.9009], ["O", 0.7906, 0.1414, 0.6584], ["O", 0.18, 0.1782, 0.8866], ["O", 0.1944, 0.3456, 0.9585], ["O", 0.8312, 0.6625, 0.6512], ["O", 0.005, 0.8501, 0.7001], ["Ho", 0.1836, 0.568, 0.7453], ["O", 0.2984, 0.863, 0.7677], ["Ho", 0.9766, 0.6472, 0.8672], ["O", 0.8455, 0.689, 0.9595], ["Ho", 0.8208, 0.5055, 0.9363], ["O", 0.9948, 0.3653, 0.7143], ["Ho", 0.7139, 0.0647, 0.8039], ["O", 0.2255, 0.0867, 0.7734], ["O", 0.8159, 0.4162, 0.8585], ["Ho", 0.4253, 0.1406, 0.8005], ["Ho", 0.1872, 0.9346, 0.7383], ["O", 0.6091, 0.5406, 0.8509], ["O", 0.3602, 0.7282, 0.716], ["O", 0.6003, 0.613, 0.7975], ["O", 0.8901, 0.2671, 0.817], ["Al", 0.6918, 0.5187, 0.6699], ["Ho", 0.0664, 0.233, 0.9242], ["O", 0.3925, 0.2693, 0.8412], ["Ho", 0.5263, 0.9362, 0.8672], ["O", 0.6432, 0.826, 0.6557], ["Ho", 0.2901, 0.8126, 0.6807], ["O", 0.1124, 0.5706, 0.845], ["O", 0.1955, 0.8495, 0.9578], ["O", 0.5471, 0.0444, 0.9617], ["O", 0.5006, 0.5019, 0.9578], ["O", 0.3077, 0.1489, 0.6566], ["O", 0.8137, 0.1573, 0.7573], ["O", 0.7758, 0.408, 0.7619], ["O", 0.4961, 0.9745, 0.658], ["O", 0.9774, 0.0898, 0.7235], ["Al", 0.5149, 0.6825, 0.7756], ["O", 0.6439, 0.9137, 0.7086], ["Ho", 0.4554, 0.1957, 0.6931], ["Ho", 0.7027, 0.0454, 0.9324], ["Ho", 0.7638, 0.7586, 0.829], ["O", 0.0722, 0.5506, 0.7869], ["O", 0.9751, 0.9109, 0.8541]]}, "definitions": "The barrier for holes is the channel's valence edge less the insulator's, and that for electrons is the insulator's conduction edge less the channel's. By our own rule, the glass's valence edge passes over one filled level for every 20 anions, which in oxides usually puts it 0.2 to 0.7 eV under the highest, and with nitrogen can put it further. Its conduction edge passes over up to as many empty levels that are spread over fewer than ten atoms.", "run_times": ["r²SCAN and HSE06 on the channel's crystal in our DFT code (4 atoms): 11 s on 16 vCPUs (Intel Xeon).", "melt, quench and vibrations of the glass with PET-MAD, 6 runs (100 atoms): 816 to 1,020 s each on 4 vCPUs (Intel Xeon).", "r²SCAN relaxation of the glass in our DFT code, 6 runs (100 atoms): 86 to 405 s each on 16 vCPUs (AMD EPYC).", "levels of the glass in our DFT code, once with HSE06 and twice with dielectric-dependent PBE0, 6 runs (100 atoms): 172 to 600 s each on 16 vCPUs (AMD EPYC, Intel Xeon).", "melt and quench of the insulator on the channel with PET-MAD, 10 runs (287 atoms): 659 to 1,986 s each on 16 vCPUs (AMD EPYC, Intel Xeon).", "r²SCAN relaxation of the stack in our DFT code, 10 runs (377 atoms): 459 to 1,254 s each on 16 vCPUs (AMD EPYC, Intel Xeon)."]}